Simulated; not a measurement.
{"formula": "Sr3LaTa3O12", "space_group": "R3m", "property": "Seebeck coefficient against doping and temperature", "of": {"carriers": "holes"}, "method": {"name": "Boltzmann equation at a constant relaxation time, on r²SCAN's bands with spin–orbit coupling", "program": "The DFT code and BoltzTraP2 26.3.1", "known_error": "In our only tests with gaps over 1 eV in r²SCAN, on three oxides and TiCoSb, whose gaps reach 2.2 eV, it fell short of all 14 measured coefficients, typically by a third. Our checks add no k-points between the lines that a note describes, so a value can occasionally be off by several times what they show, above all where many bands cross near an edge, as in a supercell."}, "notes": ["Each mass is that of one parabolic band with as many holes and the same conductivity or Seebeck coefficient.", "The values without an axis are for grains of all orientations side by side.", "While one sign of carrier conducts, the coefficient depends on how the relaxation time changes with energy, and not on its length. The second set of values has scattering in proportion to the density of states, which in doped crystals missed measurements by more, nearly always falling short, and sometimes had the wrong sign.", "Doping only moves the Fermi level in the static crystal's bands, which is crude at 10²¹ per cm³. Phonon drag and polarons are left out, and whether the crystal can be so doped or so heated isn't calculated.", "The remaining notes are on the crystal's structure and ground state.", "In a wide-gap oxide of Ti, V, Nb, Ta, Mo or W, the gap in r²SCAN is typically 0 to 15% below the measured edge of absorption, by our tests.", "With spin–orbit coupling a gap in r²SCAN is usually too narrow, so it needn't be nearer the real one than the gap without."], "caution": "Some of these results are doubtful; see the notes after them.", "structure": {"cell": {"a": 5.638, "c": 27.169}, "sites": [["Sr", "3a", 0, 0, 0], ["Sr", "3a", 0, 0, 0.1495], ["Sr", "3a", 0, 0, 0.5722], ["La", "3a", 0, 0, 0.4277], ["Ta", "3a", 0, 0, 0.2852], ["Ta", "3a", 0, 0, 0.7091], ["Ta", "3a", 0, 0, 0.8616], ["O", "9b", 0.1628, 0.8372, 0.4951], ["O", "9b", 0.1663, 0.8337, 0.9103], ["O", "9b", 0.1666, 0.8334, 0.3261], ["O", "9b", 0.1693, 0.8307, 0.7418]], "relaxed_in": "r²SCAN", "starting_structure": "a calculated one from the Materials Project"}, "values": {"net_doping_per_cm3": [1e+18, 1e+19, 1e+20, 1e+21], "seebeck_coefficient_microvolt_per_K": {"300 K": [712, 515, 322, 153], "600 K": [807, 608, 411, 218], "900 K": [844, 646, 448, 251]}, "seebeck_coefficient_with_scattering_by_density_of_states_microvolt_per_K": {"300 K": [577, 379, 191, 75], "600 K": [722, 524, 329, 161], "900 K": [792, 593, 396, 210]}, "seebeck_coefficient_by_axis_microvolt_per_K": {"a": {"300 K": [715, 518, 326, 163], "600 K": [819, 620, 423, 230], "900 K": [854, 656, 457, 260]}, "c": {"300 K": [706, 508, 313, 127], "600 K": [768, 570, 371, 173], "900 K": [805, 607, 408, 211]}}, "conductivity_over_relaxation_time_1e18_per_ohm_m_s": {"300 K": [0.0081, 0.08, 0.78, 6.7], "600 K": [0.0062, 0.062, 0.62, 5.9], "900 K": [0.0054, 0.054, 0.53, 5.2]}, "conductivity_over_relaxation_time_by_axis_1e18_per_ohm_m_s": {"a": {"300 K": [0.0086, 0.086, 0.83, 7.2], "600 K": [0.0071, 0.071, 0.71, 6.9], "900 K": [0.0065, 0.065, 0.65, 6.3]}, "c": {"300 K": [0.0069, 0.069, 0.67, 5.7], "600 K": [0.0044, 0.044, 0.43, 3.8], "900 K": [0.0031, 0.031, 0.31, 2.8]}}, "fermi_level_below_the_valence_band_top_eV": {"300 K": [-0.14, -0.08, -0.02, 0.06], "600 K": [-0.35, -0.23, -0.11, 0.02], "900 K": [-0.58, -0.41, -0.23, -0.04]}, "conductivity_mass_in_electron_masses": {"300 K": [3.5, 3.5, 3.6, 4.2], "600 K": [4.5, 4.5, 4.6, 4.8], "900 K": [5.3, 5.3, 5.3, 5.5]}, "seebeck_mass_in_electron_masses": {"300 K": [5.5, 5.5, 5.6, 6.3], "600 K": [5.7, 5.7, 5.7, 5.6], "900 K": [5.1, 5.1, 5.0, 4.9]}, "highest_power_factor_over_relaxation_time_1e10_W_per_m_K2_s": {"300 K": 16, "600 K": 28, "900 K": 32}, "doping_at_that_power_factor_per_cm3": {"300 K": 1e+21, "600 K": 1e+21, "900 K": 1e+21}, "seebeck_coefficient_at_that_power_factor_microvolt_per_K": {"300 K": 153, "600 K": 218, "900 K": 251}, "gap_of_these_bands_eV": 3.71}, "ground_state": {"method": "r²SCAN", "program": "dft", "energy_above_hull_meV_per_atom": 33, "magnetic_order": "none"}, "notes_on_the_results": {"notes": ["The bands have a gap of 3.71 eV, against a gap of 3.83 eV without spin–orbit coupling. r²SCAN puts empty f bands too low and filled ones too high, so these results would be unreliable if the narrow f bands of La lay near a band edge, which this calculation doesn't tell.", "Within 0.3 eV of their top, the valence bands have maxima at Γ (one valley), at a point near k = (0.17, 0, 1.24) (one valley, 0.03 eV lower), at the zone-boundary point k = (0, 0, 1.5) (one valley, 0.08 eV lower), at a point near k = (0, 0, 0.93) (2 valleys, 0.10 eV lower) and further off at other points. Here k is in the reciprocal axes of the conventional cell. Valleys with a barrier of under 15 meV between them count as one. Where two bands cross, the interpolation can make the crossing look like a valley.", "The sums count the calculated bands' states within 1.2 eV of the band edges, with BoltzTraP2's limit on the Fermi function's argument (fd._FD_XMAX) set to 60. For the second set, our script finds the mean squared velocity at each energy in bins of 0.005 meV, on up to eight randomly shifted k-meshes.", "BoltzTraP2 interpolated the bands from 221 k-points that symmetry leaves distinct, and misses further points near the edges by about 1 meV. The crystal's lattice planes lie up to 9.1 Å apart, so each k-point near a band edge was put on a line of 16 across the zone, at right angles to those planes. As a check, the sums were repeated with lines of half as many, and with a Fourier series that is smoother from one line to the next, each time with other random shifts. That changes the given tables of Seebeck coefficients and conductivities by 4% or less, with a coefficient's size taken as at least 86 μV/K and at most 500.", "The highest power factor is sought among the dopings of 10¹⁷ to 10²¹ per cm³ that give the coefficient the carriers' own sign, and leave the Fermi level within 0.5 eV of the gap. At 300, 600 and 900 K it is still rising at one of those limits."]}, "run_times": {"this_property": ["r²SCAN+SOC single point with band energies, 2 runs (19 atoms, 32 k-points): 48 s (bands at 28 k-points) and 78 s (bands at 70 k-points) on 16 vCPUs (Intel Xeon).", "r²SCAN+SOC single point with band energies (19 atoms, 32 k-points, bands at 161 k-points): 3.9 min on 16 vCPUs (Intel Xeon).", "BoltzTraP2, band interpolation and Boltzmann transport, 3 runs (19 atoms, 50 bands): from 66 s (113 irreducible k-points) to 81 s (221 irreducible k-points) on 4 vCPUs (Intel Xeon), summing to 3.6 min.", "BoltzTraP2, band interpolation and search for valleys (19 atoms, 50 bands, 66 irreducible k-points): 3 s on 4 vCPUs (Intel Xeon).", "Together these used 1.8 vCPU-hours."]}}